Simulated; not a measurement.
{"formula": "Li8NbO6", "space_group": "P-1", "property": "effective masses", "method": {"name": "r²SCAN without spin–orbit coupling or phonons, as the bare bands' conductivity masses, averaged over each edge's carriers at 300 K", "program": "The DFT code and BoltzTraP2 26.3.1", "known_error": "We have no test on magnets or on bands as narrow as its electrons' and holes', whose masses depend strongly on the functional, and whose real carriers often hop as small polarons."}, "notes": ["A carrier's mass is the harmonic mean over directions.", "The distance to the next band is the least at one k-point, among the states within 0.1 eV of the edge.", "The moments are held in their order, which a real crystal may have lost at 300 K. Another order, even of nearly the same energy, can halve or double a heavy mass.", "Values are capped at 50 mₑ. A heavier mass is only rough, and the interpolation's noise can make it far too light.", "The remaining notes are on the crystal's structure and ground state.", "r²SCAN can choose the wrong magnetic order, or give one to a crystal that really has none."], "caution": "Some of these results are doubtful; see the notes after them.", "structure": {"cell": {"a": 5.331, "b": 5.453, "c": 5.923, "alpha": 91.2, "beta": 115.75, "gamma": 119.01}, "sites": [["Li", "2i", 0.1286, 0.2356, 0.6372], ["Li", "2i", 0.2632, 0.4962, 0.3672], ["Li", "2i", 0.2994, 0.6317, 0.9748], ["Li", "2i", 0.4115, 0.8973, 0.646], ["Nb", "1a", 0, 0, 0], ["O", "2i", 0.1297, 0.9055, 0.7539], ["O", "2i", 0.1565, 0.7626, 0.2436], ["O", "2i", 0.4812, 0.391, 0.2404]], "relaxed_in": "r²SCAN", "starting_structure": "a calculated one from the Open Quantum Materials Database"}, "values": {"electron_mass_mₑ": 11, "electron_masses_by_direction_mₑ": {"at 27° from [110]": 6.8, "at 17° from b": 11, "at 16° from the normal to the ab plane": 23}, "electron_density_of_states_mass_mₑ": 14, "effective_density_of_conduction_states_at_300_K_per_cm3": 1.2e+21, "distance_to_the_next_conduction_band_of_its_spin_eV": 0.13, "hole_mass_mₑ": 6.6, "hole_masses_by_direction_mₑ": {"along [110]": 3.2, "at 2° from [101]": 7.5, "at 6° from [011]": "over 50"}, "hole_density_of_states_mass_mₑ": 6.5, "effective_density_of_valence_states_at_300_K_per_cm3": 4.2e+20, "distance_to_the_next_valence_band_of_its_spin_eV": "over 3"}, "ground_state": {"method": "r²SCAN", "program": "dft", "energy_above_hull_meV_per_atom": 57, "magnetic_order": "antiferromagnetic"}, "notes_on_the_results": {"notes": ["Holes: 3.19 mₑ along [110], 7.50 at 2° from [101] and 96 at 6° from [011], with a harmonic mean of 6.56. Their density-of-states mass, with all bands and valleys, is 6.52 mₑ. At the edge's own wavevector, the next band of its spin lies 4.11 eV lower. Among the states within 0.1 eV of the edge, that vertical distance falls to about 3.77 eV.", "The gap of these bands, 0.69 eV, is well under HSE06's, 1.95, so their edges may be other states than the real ones, or have other shapes.", "The magnetic cell is twice as large as the crystal's primitive cell. That folds the bands, so the next band can be the same one, brought from another wavevector.", "The remaining notes are on the crystal's structure and ground state.", "The crystal's relaxation began in space group R-3 with 15 atoms in the primitive cell, and didn't keep that symmetry.", "Without a U, the gap in r²SCAN of a compound with moments on an open d shell can be several times too narrow."]}, "run_times": {"this_property": ["r²SCAN single point with band energies, 4 runs (30 atoms, 200 k-points, spin-polarised): from 33 s (bands at 101 k-points) to 59 s (bands at 320 k-points) on 16 vCPUs (AMD EPYC), summing to 3.2 min.", "BoltzTraP2, band interpolation and Boltzmann transport (30 atoms, 8 bands, 353 irreducible k-points): 4 s on 4 vCPUs (AMD EPYC).", "Together these used 51 vCPU-minutes."]}}